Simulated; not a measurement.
{"formula": "Mg2C", "space_group": "Fm-3m", "property": "Seebeck coefficient against doping and temperature", "of": {"carriers": "holes"}, "method": {"name": "Boltzmann equation at a constant relaxation time, on HSE06's bands with spin–orbit coupling, as our own script fitted them to its levels and r²SCAN's", "program": "The DFT code and BoltzTraP2 26.3.1"}, "notes": ["BoltzTraP2 interpolated the bands from 313 k-points that symmetry leaves distinct, and misses further points near the edges by about 1 meV.", "Each mass is that of one parabolic band with as many holes and the same conductivity or Seebeck coefficient.", "While one sign of carrier conducts, the coefficient depends on how the relaxation time changes with energy, and not on its length. The second set of values has scattering in proportion to the density of states, which in doped crystals missed measurements by more, nearly always falling short, and sometimes had the wrong sign.", "Doping only moves the Fermi level in the static crystal's bands, which is crude at 10²¹ per cm³. Phonon drag and polarons are left out, and whether the crystal can be so doped or so heated isn't calculated.", "The remaining notes are on the crystal's structure and ground state.", "The gap in r²SCAN is typically 20 to 30% too narrow, by our tests."], "caution": "Some of these results are doubtful; see the notes after them.", "values": {"net_doping_per_cm3": [1e+18, 1e+19, 1e+20, 1e+21], "seebeck_coefficient_microvolt_per_K": {"300 K": [684, 486, 289, 108], "600 K": [760, 562, 364, 173], "900 K": [800, 609, 411, 218]}, "seebeck_coefficient_with_scattering_by_density_of_states_microvolt_per_K": {"300 K": [659, 461, 265, 90], "600 K": [734, 536, 338, 148], "900 K": [654, 576, 380, 186]}, "conductivity_over_relaxation_time_1e18_per_ohm_m_s": {"300 K": [0.034, 0.34, 3.3, 32], "600 K": [0.032, 0.32, 3.1, 31], "900 K": [0.031, 0.3, 3.0, 30]}, "undoped_seebeck_coefficient_microvolt_per_K": {"900 K": -396}, "undoped_seebeck_coefficient_with_scattering_by_density_of_states_microvolt_per_K": {"900 K": -773}, "undoped_conductivity_over_relaxation_time_1e18_per_ohm_m_s": {"900 K": 0.0045}, "undoped_carriers_of_each_sign_per_cm3": {"900 K": 3.5e+16}, "fermi_level_below_the_valence_band_top_eV": {"300 K": [-0.15, -0.09, -0.03, 0.07], "600 K": [-0.34, -0.22, -0.1, 0.04], "900 K": [-0.55, -0.38, -0.2, 0.01]}, "conductivity_mass_in_electron_masses": {"300 K": [0.84, 0.84, 0.84, 0.89], "600 K": [0.89, 0.89, 0.9, 0.92], "900 K": [0.93, 0.93, 0.93, 0.95]}, "seebeck_mass_in_electron_masses": {"300 K": [4.4, 4.4, 4.3, 3.9], "600 K": [3.9, 3.9, 3.9, 3.8], "900 K": [3.8, 3.8, 3.8, 3.7]}, "highest_power_factor_over_relaxation_time_1e10_W_per_m_K2_s": {"300 K": 40, "600 K": 92, "900 K": 140}, "doping_at_that_power_factor_per_cm3": {"300 K": 5e+20, "600 K": 1e+21, "900 K": 1e+21}, "seebeck_coefficient_at_that_power_factor_microvolt_per_K": {"300 K": 160, "600 K": 173, "900 K": 218}, "gap_of_these_bands_eV": 1.39}, "structure": {"cell": {"a": 5.422}, "sites": [["Mg", "8c", 0.25, 0.25, 0.25], ["C", "4a", 0, 0, 0]], "relaxed_in": "r²SCAN", "starting_structure": "a calculated one from the Materials Cloud three-dimensional crystals database, as copied in the data set Massive Atomic Diversity"}, "ground_state": {"method": "r²SCAN", "program": "dft", "energy_above_hull_meV_per_atom": 161, "magnetic_order": "none"}, "notes_on_the_results": {"notes": ["The bands are r²SCAN's, corrected by a fit to HSE06's own levels at 64 k-points. Near the edges the fit misses a point that is left out of it by about 1 meV, on average.", "The bands have a gap of 1.39 eV, against a gap of 1.11 eV in r²SCAN with spin–orbit coupling.", "Within 0.3 eV of their top, the valence bands have maxima at Γ (one valley, shared by 3 bands).", "At 900 K and light doping, the undoped crystal's own electrons and holes shrink the second set's values, which then hang on the gap.", "The undoped values hang on the gap, and the coefficient above all on the assumption that electrons and holes have the same relaxation time. At 900 K they hold only for a perfect crystal, since a real one's defects can outnumber so few carriers. At 900 K the coefficient can be tens of μV/K off, since the sums count no state over 18 kT from the Fermi level. At 300 and 600 K the gap is too wide for the sums to give them.", "The highest power factor is sought among the dopings of 10¹⁷ to 10²¹ per cm³ that give the coefficient the carriers' own sign, and leave the Fermi level within 0.5 eV of the gap. At 600 and 900 K it is still rising at one of those limits."], "on_the_method": {"known_error": "In our only tests with gaps over 1 eV in r²SCAN, on three oxides and TiCoSb, whose gaps reach 2.2 eV, it fell short of all 14 measured coefficients, typically by a third."}}, "run_times": {"this_property": ["r²SCAN+SOC single point with band energies, 5 runs (3 atoms, 6×6×6 k-mesh): from 5 s (bands at 45 k-points) to 9 s (bands at 173 k-points) on 4 vCPUs (AMD EPYC), summing to 32 s.", "Gaussian-process model of a hybrid's correction to the bands, 3 runs: 2 s each on 4 vCPUs (AMD EPYC), summing to 6 s.", "HSE06+SOC single point with band energies, 2 runs (3 atoms, 6×6×6 k-mesh, light settings): 16 s (bands at 20 k-points) and 21 s (bands at 28 k-points) on 16 vCPUs (AMD EPYC).", "BoltzTraP2, band interpolation and Boltzmann transport (3 atoms, 4 bands, 313 irreducible k-points): 27 s on 4 vCPUs (AMD EPYC).", "BoltzTraP2, band interpolation and search for valleys (3 atoms, 4 bands, 313 irreducible k-points): 30 s on 4 vCPUs (AMD EPYC).", "Together these used 16 vCPU-minutes."]}}